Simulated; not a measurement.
{"formula": "BaVOF4", "space_group": "Pca2_1", "property": "effective masses", "method": {"name": "r²SCAN+U without spin–orbit coupling or phonons, as the bare bands' conductivity masses, averaged over each edge's carriers at 300 K", "program": "The DFT code and BoltzTraP2 26.3.1"}, "notes": ["A carrier's mass is the harmonic mean over directions.", "The distance to the next band is the least at one k-point, among the states within 0.1 eV of the edge.", "A density-of-states mass is that of one band with both spins which would hold as many carriers.", "The moments are held in their order, which a real crystal may have lost at 300 K. Another order, even of nearly the same energy, can halve or double a heavy mass.", "Values are capped at 50 mₑ. A heavier mass is only rough, and the interpolation's noise can make it far too light.", "These masses can depend strongly on the U, and with the same U two codes differed by a quarter in one of our tests. Real carriers in such a crystal may hop as small polarons, which are left out.", "Coordinates of k are in the reciprocal axes of the conventional cell.", "The remaining notes are on the crystal's structure and ground state.", "In our tests on five chlorides and bromides, the gap in r²SCAN with a U was up to 1.5 eV too narrow. We have tested no fluoride, whose gap may be several eV too narrow.", "r²SCAN+U can choose the wrong magnetic order, or give one to a crystal that really has none.", "A U can give moments to a compound with one d electron that really has none, as it does the metal SrVO₃, and VO₂, whose ions really pair."], "caution": "Some of these results are doubtful; see the notes after them.", "values": {"electron_mass_mₑ": 5.5, "electron_masses_by_direction_mₑ": {"along c": 1.9, "along a": "over 50", "along b": "over 50"}, "electron_density_of_states_mass_mₑ": 7.9, "effective_density_of_conduction_states_at_300_K_per_cm3": 5.5e+20, "conduction_bottom_at": "Γ", "distance_to_the_next_conduction_band_of_its_spin_eV": 0.0, "distance_to_the_conduction_bottom_of_the_other_spin_eV": 0.82, "hole_mass_mₑ": "over 50", "hole_masses_by_direction_mₑ": {"along c": 48, "along b": "over 50", "along a": "over 50"}, "hole_density_of_states_mass_mₑ": 21, "effective_density_of_valence_states_at_300_K_per_cm3": 2.4e+21, "valence_top_at": "zone-boundary point k = (0, 0.5, 0)", "distance_to_the_next_valence_band_of_its_spin_eV": 0.0, "distance_to_the_valence_top_of_the_other_spin_eV": 2.02}, "structure": {"cell": {"a": 13.657, "b": 5.195, "c": 5.451}, "sites": [["Ba", "4a", 0.0951, 0.2382, 0], ["V", "4a", 0.1747, 0.7993, 0.4964], ["O", "4a", 0.2466, 0.9277, 0.2707], ["F", "4a", 0.0801, 0.6618, 0.2727], ["F", "4a", 0.0824, 0.684, 0.7476], ["F", "4a", 0.0865, 0.0901, 0.5058], ["F", "4a", 0.2326, 0.4775, 0.5287]], "relaxed_in": "r²SCAN+U (U = 1 eV on V)", "starting_structure": "a guess, made by putting other elements into another crystal's structure, and relaxing or resizing it with learned potentials"}, "ground_state": {"method": "r²SCAN+U", "program": "dft", "energy_above_hull_meV_per_atom": 0, "magnetic_order": "ferromagnetic", "kind_of_order_is_decided_in_this_method": false}, "notes_on_the_results": {"notes": ["Electrons, whose edge lies at Γ: 1.85 mₑ along c, 270 along a and 470 along b, with a harmonic mean of 5.50. Their density-of-states mass, that of one band with both spins which would hold as many carriers as all their valleys do, is 7.87 mₑ. At the edge's own wavevector, the next band of its spin lies 0.01 eV higher. Among the states within 0.1 eV of the edge, that vertical distance falls to zero. The other spin's edge lies about 0.82 eV higher.", "Holes, whose edge lies at the zone-boundary point k = (0, 0.5, 0): 48.5 mₑ along c, 56 along b and 220 along a, with a harmonic mean of 70. Their density-of-states mass, that of one band with both spins which would hold as many carriers as all their valleys do, is 20.9 mₑ. At the edge's own wavevector, the next band of its spin lies 0.02 eV lower. Among the states within 0.1 eV of the edge, that vertical distance falls to zero. The other spin's edge lies about 2.02 eV lower.", "The gap of these bands, 1.40 eV, is well under HSE06's, 3.09, but HSE06 can overstate the gaps of such compounds, so either may be the nearer.", "The remaining notes are on the crystal's structure and ground state.", "The magnetic order is undecided, since the lowest states are too close to rank with confidence."], "on_the_method": {"known_error": "We have no test on magnets or on bands as narrow as its electrons' and holes', whose masses depend strongly on the functional and the U, and whose real carriers often hop as small polarons."}}, "run_times": {"this_property": ["r²SCAN+U single point with band energies, 5 runs (28 atoms, 100 k-points, spin-polarised): from 30 s (bands at 1 k-point) to 3.4 min (bands at 320 k-points) on 16 vCPUs (AMD EPYC), summing to 9.5 min.", "BoltzTraP2, band interpolation and Boltzmann transport (28 atoms, 8 bands, 129 irreducible k-points): 6 s on 4 vCPUs (Intel Xeon).", "Together these used 2.5 vCPU-hours."]}}